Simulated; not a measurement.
{"formula": "Al2SeS2", "space_group": "I4_1md", "property": "effective masses", "method": {"name": "r²SCAN+rVV10 without spin–orbit coupling or phonons, as the bare bands' conductivity masses, averaged over each edge's carriers at 300 K", "program": "The DFT code and BoltzTraP2 26.3.1", "known_error": "In our tests against HSE06 with spin–orbit coupling, r²SCAN's mean masses were 8% off for the electrons of 12 semiconductors and 13% off for the holes of nine, which were mostly too light."}, "notes": ["A carrier's mass is the harmonic mean over directions.", "The distance to the next band is the least at one k-point, among the states within 0.1 eV of the edge.", "Coordinates of k are in the reciprocal axes of the conventional cell.", "The remaining notes are on the crystal's structure and ground state.", "The gap in r²SCAN+rVV10 is typically 20 to 30% too narrow, by our tests."], "structure": {"cell": {"a": 6.825, "c": 10.322}, "sites": [["Al", "8b", 0, 0.2252, 0], ["Se", "4a", 0, 0, 0.6149], ["S", "8b", 0, 0.253, 0.219]], "relaxed_in": "r²SCAN+rVV10", "starting_structure": "a calculated one, made by putting other elements into a structure from the Materials Project or the Crystallography Open Database and relaxing it with the learned potential PET-OMat"}, "values": {"electron_mass_mₑ": 0.39, "electron_masses_by_direction_mₑ": {"in the ab plane": 0.36, "along c": 0.49}, "electron_density_of_states_mass_mₑ": 0.39, "effective_density_of_conduction_states_at_300_K_per_cm3": 6e+18, "conduction_bottom_at": "Γ", "distance_to_the_next_conduction_band_eV": 0.8, "hole_mass_mₑ": 2.8, "hole_masses_by_direction_mₑ": {"in the ab plane": 2.1, "along c": 9.8}, "hole_density_of_states_mass_mₑ": 7.7, "effective_density_of_valence_states_at_300_K_per_cm3": 5.3e+20, "valence_top_at": "near k = (0.39, 0.39, 0)", "distance_to_the_next_valence_band_eV": 0.02}, "ground_state": {"method": "r²SCAN+rVV10", "program": "dft", "energy_above_hull_meV_per_atom": 20, "magnetic_order": "none"}, "run_times": {"this_property": ["r²SCAN+rVV10 single point with band energies, 2 runs (10 atoms, 75 k-points): 9 s (bands at 1 k-point) and 11 s (bands at 30 k-points) on 4 vCPUs (AMD EPYC).", "r²SCAN+rVV10 single point with band energies, 5 runs (10 atoms, 75 k-points): from 11 s (bands at 118 k-points) to 19 s (bands at 249 k-points) on 16 vCPUs (AMD EPYC), summing to 77 s.", "BoltzTraP2, band interpolation and Boltzmann transport (10 atoms, 3 bands, 520 irreducible k-points): 9 s on 4 vCPUs (Intel Xeon).", "Together these used 22 vCPU-minutes."]}}